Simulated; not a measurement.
{"formula": "TeSO5", "space_group": "P-1", "property": "one free layer's structure and bands, and the energy to peel it off the crystal", "method": {"name": "r²SCAN+rVV10, with HSE06 for the gap that is marked so", "program": "dft", "known_error": "In our tests its exfoliation energies lay within the wide scatter of measurements for three crystals and 35% under the one measurement for a fourth, the gaps of 11 monolayers were on average a fifth narrower than tunnelling spectra give on a substrate (which itself narrows them), and the ionisation energies of three dichalcogenides were within 0.15 eV of the usual values on a substrate, so that with the narrow gaps their affinities came out 0.4 to 0.6 eV too large, while wide-gap BN's ionisation energy was 1.5 eV too small. Those tests were all without HSE06."}, "notes": ["The layer's other figures leave out spin–orbit coupling.", "The shortest contact between the crystal's layers is Te–O.", "The layer was relaxed with about 14 Å of vacuum between its images, keeping its symmetry, and wasn't tested for distortions or unstable vibrations. Its cell is converged to about 0.3% by its stress, with any steps made between relaxations in fixed cells.", "The space group and the ground state are the bulk crystal's, as are the sizes of the errors in the later notes, though their warnings about the method hold for the layer too.", "The remaining notes are on the crystal's structure and ground state.", "The gap in r²SCAN+rVV10 is typically 20 to 30% too narrow, by our tests.", "With spin–orbit coupling a gap in r²SCAN+rVV10 is usually too narrow, so it needn't be nearer the real one than the gap without."], "caution": "Some of these results are doubtful; see the notes after them.", "structure": {"free_layer": {"layer_group_in_its_standard_setting": "p112/a", "cell": {"a": 8.463, "b": 11.536, "gamma": 90.52}, "columns": ["element", "x", "y", "height_Å"], "atoms": [["Te", 0.2904, 0.7069, -1.897], ["Te", 0.7096, 0.7931, -1.897], ["Te", 0.2098, 0.21, -1.66], ["Te", 0.7902, 0.29, -1.66], ["Te", 0.2098, 0.71, 1.66], ["Te", 0.7902, 0.79, 1.66], ["Te", 0.2904, 0.2069, 1.897], ["Te", 0.7096, 0.2931, 1.897], ["S", 0.3762, 0.4603, -2.252], ["S", 0.6238, 0.0397, -2.252], ["S", 0.1206, 0.9618, -2.038], ["S", 0.8794, 0.5382, -2.038], ["S", 0.1206, 0.4618, 2.038], ["S", 0.8794, 0.0382, 2.038], ["S", 0.3762, 0.9603, 2.252], ["S", 0.6238, 0.5397, 2.252], ["O", 0.3664, 0.5218, -3.507], ["O", 0.6336, 0.9782, -3.507], ["O", 0.0892, 0.0333, -3.195], ["O", 0.9108, 0.4667, -3.195], ["O", 0.5, 0.75, -2.317], ["O", 0.2698, 0.8934, -2.247], ["O", 0.7302, 0.6066, -2.247], ["O", 0.4931, 0.1181, -2.065], ["O", 0.5069, 0.3819, -2.065], ["O", 0.223, 0.3954, -1.985], ["O", 0.777, 0.1046, -1.985], ["O", 0.003, 0.6173, -1.598], ["O", 0.997, 0.8827, -1.598], ["O", 0.0, 0.25, -1.182], ["O", 0.3825, 0.5546, -1.148], ["O", 0.6175, 0.9455, -1.148], ["O", 0.159, 0.0468, -0.88], ["O", 0.841, 0.4532, -0.88], ["O", 0.2901, 0.7523, -0.057], ["O", 0.7099, 0.7477, -0.057], ["O", 0.2901, 0.2523, 0.057], ["O", 0.7099, 0.2477, 0.057], ["O", 0.159, 0.5468, 0.88], ["O", 0.841, 0.9532, 0.88], ["O", 0.3825, 0.0546, 1.148], ["O", 0.6175, 0.4454, 1.148], ["O", 0.0, 0.75, 1.182], ["O", 0.003, 0.1173, 1.598], ["O", 0.997, 0.3827, 1.598], ["O", 0.223, 0.8954, 1.985], ["O", 0.777, 0.6046, 1.985], ["O", 0.4931, 0.6181, 2.065], ["O", 0.5069, 0.8819, 2.065], ["O", 0.2698, 0.3934, 2.247], ["O", 0.7302, 0.1066, 2.247], ["O", 0.5, 0.25, 2.317], ["O", 0.0892, 0.5333, 3.195], ["O", 0.9108, 0.9667, 3.195], ["O", 0.3664, 0.0218, 3.507], ["O", 0.6336, 0.4782, 3.507]], "relaxed_in": "r²SCAN+rVV10"}, "bulk_crystal": {"cell": {"a": 8.175, "b": 8.328, "c": 11.792, "alpha": 82.29, "beta": 71.02, "gamma": 81.25}, "sites": [["Te", "2i", 0.0517, 0.2233, 0.2242], ["Te", "2i", 0.0714, 0.8195, 0.1577], ["Te", "2i", 0.4039, 0.2533, 0.3458], ["Te", "2i", 0.432, 0.6904, 0.2626], ["S", "2i", 0.1869, 0.3448, 0.601], ["S", "2i", 0.2234, 0.8304, 0.5237], ["S", "2i", 0.2468, 0.388, 0.9565], ["S", "2i", 0.3086, 0.8962, 0.8799], ["O", "2i", 0.0293, 0.8615, 0.5887], ["O", "2i", 0.0819, 0.4855, 0.6545], ["O", "2i", 0.1108, 0.1891, 0.6717], ["O", "2i", 0.1245, 0.9221, 0.8781], ["O", "2i", 0.1404, -0.0041, 0.2154], ["O", "2i", 0.1725, 0.3393, 0.4757], ["O", "2i", 0.1711, 0.5264, 0.0252], ["O", "2i", 0.1991, 0.2313, 0.0376], ["O", "2i", 0.2009, 0.3832, 0.8478], ["O", "2i", 0.2284, 0.6719, 0.2202], ["O", "2i", 0.2584, 0.2749, 0.2438], ["O", "2i", 0.2416, 0.7012, 0.4412], ["O", "2i", 0.2906, 0.9751, 0.4521], ["O", "2i", 0.3039, 0.878, 0.0086], ["O", "2i", 0.3024, 0.7689, 0.6184], ["O", "2i", 0.3727, 0.3242, 0.5869], ["O", "2i", 0.3914, 0.7377, 0.8286], ["O", "2i", 0.4084, 0.0259, 0.8118], ["O", "2i", 0.446, 0.3749, 0.9169], ["O", "2i", 0.4546, 0.4713, 0.3197]], "relaxed_in": "r²SCAN+rVV10", "starting_structure": "a calculated one from the Materials Project"}}, "values": {"exfoliation_energy_meV_per_Å2": 36.5, "exfoliation_energy_meV_per_atom": 65, "exfoliation_energy_without_relaxing_the_layer_meV_per_Å2": 58.4, "layer_band_gap_eV": 3.83, "layer_gap_is_direct": true, "layer_valence_top_at": "Γ", "layer_conduction_bottom_at": "Γ", "layer_band_gap_hse06_eV": 4.79, "layer_band_gap_with_spin_orbit_eV": 3.62, "layer_ionisation_energy_eV": 8.18, "layer_electron_affinity_eV": 4.35, "layer_magnetic_order": "none", "layer_thickness_between_outermost_nuclei_Å": 7.01, "layer_strain_when_freed_percent": {"least": -3.7, "greatest": 1.8}, "layer_spacing_in_the_crystal_Å": 7.5, "shortest_contact_between_layers_Å": 2.55}, "ground_state": {"method": "r²SCAN+rVV10", "program": "dft", "energy_above_hull_meV_per_atom": 0, "magnetic_order": "none"}, "notes_on_the_results": {"notes": ["The layer changes its shape when it's freed, with atoms moving by up to 0.9 Å.", "Where the edges lie is less sure than the gap, since other valleys may come close.", "In HSE06, by the DFT code, at the same positions and without spin–orbit coupling, the layer's gap is 4.79 eV, direct or nearly so. The crystal's gap in HSE06 is 4.95 eV.", "In the DFT code's r²SCAN+rVV10, the layer's gap is 3.62 eV with spin–orbit coupling and 3.83 eV without. The edges weren't searched for, so the gap with it may be narrower.", "The remaining notes are on the crystal's structure and ground state.", "The ground state's band edges weren't searched for again with spin–orbit coupling, so its gap with that may be too wide."]}, "run_times": {"this_property": ["r²SCAN+rVV10 single point, 19 runs (56 atoms): from 25 s (24 k-points) to 51 s (6 k-points, cell with vacuum) on 16 vCPUs (AMD EPYC), summing to 12 min.", "r²SCAN+rVV10 relaxation in a fixed cell, 8 runs (56 atoms, 6 k-points, cell with vacuum): from 5.3 min (9 steps) to 13 min (23 steps) on 16 vCPUs (AMD EPYC), summing to 67 min.", "r²SCAN+rVV10 single point with band energies, 4 runs (56 atoms, 6 k-points, cell with vacuum): from 57 s (bands at 12 k-points) to 3.0 min (bands at 46 k-points) on 16 vCPUs (AMD EPYC), summing to 8.0 min.", "HSE06 single point with band energies, 2 runs (56 atoms): 6.9 min (12 k-points, bands at 4 k-points) and 21 min (4 k-points, bands at 1 k-point, cell with vacuum) on 32 vCPUs (AMD EPYC).", "r²SCAN+rVV10+SOC single point with band energies (56 atoms, 4 k-points, bands at 13 k-points, cell with vacuum): 25 min on 16 vCPUs (AMD EPYC).", "Together these used 45 vCPU-hours."]}}